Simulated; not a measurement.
{"formula": "Mg3CuGa2", "space_group": "Ibam", "property": "optical response and colour of a metal", "method": {"name": "r²SCAN", "program": "dft", "known_error": "In our tests on 21 metals, its reflectance near 633 nm missed the measured one by 4 percentage points in the median, but by 19 to 28 in copper, TiN and AuAl₂, and in an earlier test by 38 in VN."}, "notes": ["The spectrum is that of independent particles, without local fields or spin–orbit coupling. The free electrons' damping isn't calculated, but taken as 0.1 eV. The transitions between bands are smeared by 0.1 eV, and their lifetimes, which would smooth peaks and dips, are left out.", "A reflectance is a flat surface's at normal incidence, and the colour is that of its mirror reflection in daylight. They and ε are means over polarisations. The film is free-standing and has that mean ε, and the sunlight is AM1.5G. The sphere is far smaller than the wavelength, and a value for a range is a mean over photon energy. The dip is the lowest clear local minimum from 390 to 750 nm, and its place is only rough.", "The lowest plasmon is taken as the first energy at which ε₁ rises through zero with an ε₂ under 2, or under 5 if that zero is sharp. The strongest peak of energy loss can lie far higher. Over 8 eV ε₁ often grazes zero, so the plasmon can be many eV wide, and another zero could have counted. Its energy hasn't been tested against measurement."], "structure": {"cell": {"a": 5.443, "b": 14.426, "c": 5.554}, "sites": [["Mg", "4a", 0, 0, 0.25], ["Mg", "8j", 0.2167, 0.182, 0], ["Cu", "4b", 0.5, 0, 0.25], ["Ga", "8j", 0.208, 0.3744, 0]], "relaxed_in": "r²SCAN", "starting_structure": "a calculated one from the Alexandria database"}, "values": {"unscreened_plasma_energy_of_free_electrons_eV": 6.03, "least_unscreened_plasma_energy_over_polarisations_eV": 4.3, "polarisation_of_plasmon_and_onset": "along c", "lowest_plasmon_eV": 12.97, "interband_onset_eV": null, "reflectance_percent": {"450 nm": 75, "550 nm": 73, "633 nm": 66, "650 nm": 66}, "permittivity_at_633_nm": {"ε1": -7.7, "ε2": 34}, "dip_in_reflectance": {"wavelength_nm": 720, "reflectance_percent": 64}, "interband_ε2": {"0.5 eV": 75, "0.75 eV": 42, "1 eV": 29, "1.25 eV": 20, "1.5 eV": 27, "2 eV": 34, "3 eV": 11, "5 eV": 3.1}, "plasmonic_quality_−ε1/ε2_at_633_nm": 0.22, "colour_CIELAB": {"L*": 88, "a*": -3, "b*": -3, "C*": 5}, "sunlight_absorbed_by_an_opaque_piece_percent": 27, "daylight_through_a_10_nm_film_percent": 11, "width_of_hyperbolic_range_eV": 0.0, "absorption_of_a_small_sphere_in_water_um2_per_um3": {"400 to 700 nm": 8.9, "700 to 1350 nm": 3.9}, "mean_interband_ε2_from_800_to_2500_nm": 34}, "ground_state": {"method": "r²SCAN", "program": "dft", "energy_above_hull_meV_per_atom": 102, "magnetic_order": "none"}, "notes_on_the_results": {"notes": ["The free electrons' plasma energy is 6.03 eV (6.5 along a, 4.3 along b and 6.9 along c). The plasmon is given for light polarised along c, where the crystal conducts best. With the transitions between bands, the lowest plasmon lies at 12.97 eV, where that polarisation's ε₁ rises through zero and ε₂, with the free electrons' part, is 0.25.", "Up to 8 eV, the mean ε₂ of the transitions between bands has a local peak of 34 at 2.0 eV. For light polarised along c, the ε₂ of the transitions between bands is already over 1 at 0.3 eV, the lowest energy that is looked at, so no onset is given. A clear window, in which it stays under 1 just above the plasmon, is looked for only where the plasmon lies under 5 eV.", "At 633 nm, depending on the polarisation, it reflects 65% along a, 67% along b and 67% along c, a contrast of 3 points by the unrounded values.", "The absorption of a small sphere of it in water has no strong, clear peak between 0.5 and 5 eV, but rises to 121 μm² per μm³ by 5 eV. The sphere's plasmon needs ε₁ near −3.5 and a small ε₂.", "From 1.16 eV to 1.82 eV, ε₁ is negative for one polarisation and positive for another. But to count as hyperbolic it has to be larger in size than ε₂ in both, and no such range is 0.05 eV wide. Within that stretch it comes nearest at 1.40 eV, where ε is −17 + 19i along a, 22 + 25i along b and −19 + 18i along c."]}, "run_times": {"this_property": ["r²SCAN single point with independent-particle optics (12 atoms, 256 k-points, 141 bands, k·p interpolation between the k-points): 3.1 min on 4 vCPUs (Intel Xeon)."]}}